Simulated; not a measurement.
{"material": "amorphous Sr₀.₆Hf₀.₄O₁.₄ on 4H-SiC", "family": "amorphous insulators on GaN and silicon carbide", "design": {"channel": "4H-SiC", "host": "Sr", "guest": "Hf", "share": 0.4, "nitrogen": 0}, "what": "one cell of amorphous Sr₀.₆Hf₀.₄O₁.₄", "formula": "Hf17Sr25O59", "method": "Quenched from the melt with the learned potential PET-MAD, which also gave the vibrations, and relaxed with its cell in r²SCAN (our DFT code). The gap with vibrations is from one snapshot, so its difference from the gap at rest is noisy. A gap is at Γ. It passes over one filled level for every 20 anions, and up to as many empty ones that are spread over fewer than ten atoms. The optical permittivity is from r²SCAN in VASP.", "check_against_measurements": {"summary": "Barriers for holes were compared with 18 photoemission values from three groups, mostly of simple oxides on GaN. A change of insulator within one group's values was 0.63 eV off, against 1.03 eV for predicting no change, but among the metal oxides alone it was hardly better than predicting no change. Barriers for electrons failed the same check (1.6 eV off, no better than no change), and oxynitrides, the interface's own dipole and the other properties are unchecked.", "properties": {"barrier for holes": {"bar": "missed, with an error in a change of 0.63 eV, where 0.5 was allowed and predicting no change gives 1.03", "least_change_taken_as_resolved": "0.65 eV"}}, "failed": {"barrier for electrons": "an error in a change of 1.63 eV, against a bar of 0.50 and 1.60 for predicting no change"}}, "known_limit": "Against 12 measured cases on GaN and SiC, ten of this method's conduction edges were within about 0.8 eV, as often high as low. MgO's was about 3 eV too low, and that of an oxide of Al and Ti 1.5 eV too high. So a change in the barrier for electrons between insulators was no better than predicting none.", "caveats": ["By our own rule, a cell is partly crystallised if its cations' strongest Bragg peak is over half a perfect crystal's. Glassy ones have 0.15 to 0.4 of it, and some lie between.", "The hybrid's gaps of these glasses can miss those of real films by about 2 eV either way. Silica's is 9.9 eV against a measured 8.9 (Afanas'ev and Stesmans, 2000), and MgO's barriers on GaN are 2.3 eV for holes and 0.1 for electrons, against a measured 1.2 and 2.8 (Supardan and colleagues, 2019)."], "quench_ps": 13.8, "partly_crystallised": false, "density_g_cm3": 5.954, "optical_permittivity_zz": 3.348, "gap_ev": {"r2scan": 3.602, "hse06": 4.581, "dielectric_dependent_pbe0": 5.744, "dielectric_dependent_pbe0_with_vibrations": 5.566}, "cations": {"Hf": {"anions_around": 5.353, "median_bond_angstrom": 2.048}, "Sr": {"anions_around": 5.92, "median_bond_angstrom": 2.548}}, "largest_force_left_ev_angstrom": 0.051, "structure_from_learned_potential": {"lattice_angstrom": [[12.012, 0.0, 0.0], [0.0, 12.012, 0.0], [0.0, 0.0, 12.012]], "sites_fractional": [["Hf", 0.6337, 0.6857, 0.4667], ["Sr", 0.3434, 0.1931, 0.639], ["Sr", 0.4544, 0.5359, 0.2334], ["O", 0.4618, 0.8443, 0.7956], ["Sr", 0.9278, 0.2617, 0.8381], ["O", 0.1453, 0.5662, 0.0573], ["O", 0.6032, 0.1847, 0.0017], ["Sr", 0.6967, 0.2837, 0.1744], ["O", 0.6917, 0.8, 0.5638], ["Sr", 0.2897, 0.7514, 0.7479], ["O", 0.9135, 0.0298, 0.9861], ["Hf", 0.9724, 0.1525, 0.0877], ["O", 0.0634, 0.2531, 0.0044], ["O", 0.9535, 0.2062, 0.4708], ["O", 0.1774, 0.0588, 0.6684], ["Sr", 0.2903, 0.4964, 0.9138], ["O", 0.5638, 0.1865, 0.2856], ["Sr", 0.5847, 0.2676, 0.7998], ["Hf", 0.0617, 0.1629, 0.6073], ["Hf", 0.965, 0.6008, 0.4235], ["Sr", 0.9542, 0.889, 0.2053], ["Sr", 0.0084, 0.4302, 0.1041], ["O", 0.4962, 0.3252, 0.6334], ["O", 0.4864, 0.8639, 0.1604], ["O", 0.9315, 0.4944, 0.2864], ["O", 0.5827, 0.6806, 0.3033], ["O", 0.9576, 0.0003, 0.377], ["Sr", 0.4128, 0.1964, 0.046], ["Hf", 0.5169, 0.982, 0.8613], ["O", 0.4792, 0.7688, 0.4863], ["Sr", 0.7947, 0.5143, 0.6217], ["Sr", 0.5465, 0.3076, 0.4455], ["Hf", 0.9914, 0.7336, 0.7342], ["O", 0.3435, 0.1152, 0.2099], ["Sr", 0.7683, 0.1073, 0.3772], ["O", 0.8198, 0.6686, 0.7831], ["Hf", 0.0538, 0.1344, 0.3395], ["Hf", 0.4497, 0.8033, 0.321], ["O", 0.3427, 0.9279, 0.3542], ["Hf", 0.1155, 0.712, 0.9785], ["O", 0.9605, 0.651, 0.5891], ["O", 0.753, 0.3212, 0.379], ["Hf", 0.2168, 0.4045, 0.4172], ["O", 0.2561, 0.78, 0.9402], ["O", 0.1019, 0.3132, 0.3359], ["O", 0.9032, 0.4519, 0.7899], ["O", 0.0843, 0.2832, 0.7083], ["Sr", 0.4195, 0.4973, 0.6106], ["Sr", 0.7927, 0.8161, 0.9359], ["O", 0.9457, 0.0999, 0.7068], ["O", 0.3739, 0.4187, 0.3731], ["O", 0.1623, 0.121, 0.4612], ["Sr", 0.6054, 0.7125, 0.7428], ["Sr", 0.7575, 0.6097, 0.2014], ["Sr", 0.5535, 0.9554, 0.572], ["O", 0.1075, 0.8031, 0.1176], ["O", 0.1136, 0.6292, 0.8074], ["Sr", 0.4504, 0.7569, 0.9932], ["Hf", 0.7944, 0.0128, 0.7117], ["O", 0.8331, 0.2377, 0.0301], ["O", 0.9422, 0.4431, 0.5097], ["O", 0.4914, 0.0887, 0.7433], ["O", 0.0807, 0.0618, 0.1861], ["O", 0.1369, 0.5488, 0.4174], ["O", 0.7951, 0.6378, 0.4216], ["O", 0.6442, 0.6425, 0.9405], ["O", 0.6181, 0.4622, 0.126], ["Sr", 0.0772, 0.4724, 0.6666], ["O", 0.7409, 0.0339, 0.5616], ["Hf", 0.4492, 0.0732, 0.3259], ["Hf", 0.5559, 0.4915, 0.9765], ["O", 0.4493, 0.3679, 0.9309], ["Hf", 0.8041, 0.5413, 0.889], ["O", 0.4234, 0.571, 0.0397], ["Hf", 0.7401, 0.0997, 0.9885], ["O", 0.9932, 0.7962, 0.8981], ["O", 0.6061, 0.5654, 0.5718], ["O", 0.6751, 0.9198, 0.7857], ["Sr", 0.2706, 0.9472, 0.13], ["O", 0.751, 0.0564, 0.1674], ["O", 0.4424, 0.1214, 0.4812], ["Sr", 0.8756, 0.8478, 0.5014], ["O", 0.3438, 0.6978, 0.2628], ["O", 0.7649, 0.8102, 0.1565], ["O", 0.8991, 0.8806, 0.7085], ["O", 0.8735, 0.5613, 0.0341], ["Sr", 0.1591, 0.6602, 0.245], ["O", 0.6779, 0.4356, 0.8636], ["O", 0.6407, 0.9509, 0.9998], ["Hf", 0.9153, 0.3465, 0.3778], ["O", 0.1161, 0.8229, 0.6676], ["O", 0.9267, 0.2258, 0.241], ["Hf", 0.6477, 0.9221, 0.1703], ["O", 0.4049, 0.5941, 0.7808], ["O", 0.3951, 0.0113, 0.9693], ["O", 0.5845, 0.9517, 0.3332], ["Sr", 0.1965, 0.9311, 0.5054], ["O", 0.7531, 0.137, 0.8231], ["O", 0.2414, 0.3836, 0.5737], ["Sr", 0.0678, 0.9764, 0.8167], ["O", 0.0027, 0.7455, 0.3539]]}, "structure_after_r2scan": {"lattice_angstrom": [[11.628, 0.115, -0.02], [0.115, 12.463, -0.009], [-0.02, -0.009, 11.873]], "sites_fractional": [["Hf", 0.6267, 0.6829, 0.4696], ["Sr", 0.3391, 0.1873, 0.6348], ["Sr", 0.4494, 0.5469, 0.2306], ["O", 0.4569, 0.8494, 0.7937], ["Sr", 0.9346, 0.257, 0.8431], ["O", 0.1355, 0.5779, 0.0637], ["O", 0.6051, 0.1924, 0.0113], ["Sr", 0.6898, 0.3028, 0.1675], ["O", 0.7009, 0.7949, 0.5518], ["Sr", 0.2967, 0.7409, 0.74], ["O", 0.9288, 0.0438, 0.986], ["Hf", 0.9857, 0.1587, 0.0917], ["O", 0.0763, 0.262, 0.0114], ["O", 0.9553, 0.1975, 0.4722], ["O", 0.1854, 0.0569, 0.6722], ["Sr", 0.2651, 0.4998, 0.9212], ["O", 0.5756, 0.1797, 0.2821], ["Sr", 0.5931, 0.2625, 0.8081], ["Hf", 0.0636, 0.1588, 0.6107], ["Hf", 0.9438, 0.589, 0.4296], ["Sr", 0.9532, 0.8989, 0.2095], ["Sr", 0.0103, 0.4324, 0.1074], ["O", 0.5681, 0.3329, 0.6222], ["O", 0.4834, 0.8622, 0.1537], ["O", 0.9227, 0.4802, 0.2857], ["O", 0.5805, 0.6892, 0.3022], ["O", 0.0092, 0.9894, 0.3963], ["Sr", 0.4012, 0.2039, 0.0381], ["Hf", 0.5121, 0.9841, 0.8573], ["O", 0.4735, 0.783, 0.4875], ["Sr", 0.7405, 0.4447, 0.6041], ["Sr", 0.5329, 0.3062, 0.4305], ["Hf", 0.9938, 0.7317, 0.7335], ["O", 0.3454, 0.1222, 0.2055], ["Sr", 0.7627, 0.1141, 0.3739], ["O", 0.8291, 0.6708, 0.7899], ["Hf", 0.07, 0.1359, 0.3464], ["Hf", 0.4462, 0.809, 0.3196], ["O", 0.3411, 0.9389, 0.3448], ["Hf", 0.1162, 0.722, 0.9848], ["O", 0.9644, 0.654, 0.5861], ["O", 0.7481, 0.3204, 0.3857], ["Hf", 0.2187, 0.4071, 0.4217], ["O", 0.2508, 0.7937, 0.9313], ["O", 0.1053, 0.3121, 0.3446], ["O", 0.8915, 0.4385, 0.7839], ["O", 0.0905, 0.2809, 0.7026], ["Sr", 0.4407, 0.4722, 0.6685], ["Sr", 0.7895, 0.8152, 0.9327], ["O", 0.9512, 0.0974, 0.7165], ["O", 0.3665, 0.4137, 0.3478], ["O", 0.1828, 0.1372, 0.4715], ["Sr", 0.614, 0.7192, 0.7398], ["Sr", 0.754, 0.6125, 0.1916], ["Sr", 0.5604, 0.9525, 0.5672], ["O", 0.1087, 0.8084, 0.1244], ["O", 0.1174, 0.6283, 0.8081], ["Sr", 0.4457, 0.7528, 0.9883], ["Hf", 0.7995, 0.0116, 0.7139], ["O", 0.8359, 0.2376, 0.038], ["O", 0.9346, 0.4347, 0.5143], ["O", 0.4919, 0.0939, 0.7422], ["O", 0.0907, 0.0646, 0.1892], ["O", 0.128, 0.5423, 0.418], ["O", 0.7701, 0.5957, 0.4269], ["O", 0.6434, 0.6466, 0.9413], ["O", 0.6052, 0.4698, 0.108], ["Sr", 0.0641, 0.4694, 0.668], ["O", 0.7541, 0.0256, 0.5579], ["Hf", 0.4529, 0.0747, 0.3219], ["Hf", 0.535, 0.5072, 0.9543], ["O", 0.4349, 0.3771, 0.9057], ["Hf", 0.7972, 0.5396, 0.8781], ["O", 0.402, 0.5737, 0.0423], ["Hf", 0.7446, 0.1017, 0.999], ["O", 0.9923, 0.7971, 0.9012], ["O", 0.5845, 0.5814, 0.5879], ["O", 0.6724, 0.9207, 0.7769], ["Sr", 0.2716, 0.9549, 0.128], ["O", 0.7652, 0.0407, 0.1695], ["O", 0.4489, 0.1247, 0.4783], ["Sr", 0.8905, 0.8505, 0.5039], ["O", 0.3356, 0.7059, 0.273], ["O", 0.7651, 0.8087, 0.1472], ["O", 0.9026, 0.8807, 0.7134], ["O", 0.8638, 0.5404, 0.0282], ["Sr", 0.1465, 0.663, 0.2549], ["O", 0.6572, 0.4533, 0.8345], ["O", 0.6394, 0.9611, 0.9961], ["Hf", 0.9167, 0.3413, 0.3795], ["O", 0.1215, 0.8203, 0.665], ["O", 0.9315, 0.2164, 0.2491], ["Hf", 0.6477, 0.92, 0.1657], ["O", 0.4274, 0.5996, 0.8192], ["O", 0.3879, 0.0239, 0.964], ["O", 0.587, 0.9533, 0.3287], ["Sr", 0.2009, 0.9384, 0.5046], ["O", 0.7526, 0.1295, 0.8305], ["O", 0.266, 0.3911, 0.5795], ["Sr", 0.0821, 0.967, 0.819], ["O", 0.9634, 0.7269, 0.345]]}, "run_times": ["r²SCAN and HSE06 on the channel's crystal in our DFT code (8 atoms): 8 s on 16 vCPUs (Intel Xeon).", "melt, quench and vibrations of the glass with PET-MAD, 6 runs (101 atoms): 1,459 to 1,551 s each on 4 vCPUs (AMD EPYC).", "r²SCAN relaxation of the glass in our DFT code, 6 runs (101 atoms): 190 to 636 s each on 16 vCPUs (AMD EPYC, Intel Xeon).", "levels of the glass in our DFT code, once with HSE06 and twice with dielectric-dependent PBE0, 6 runs (101 atoms): 449 to 887 s each on 16 vCPUs (AMD EPYC, Intel Xeon).", "melt and quench of the insulator on the channel with PET-MAD, 10 runs (276 atoms): 640 to 2,003 s each on 16 vCPUs (AMD EPYC, Intel Xeon).", "r²SCAN relaxation of the stack in our DFT code, 10 runs (372 atoms): 292 to 755 s each on 16 vCPUs (AMD EPYC, Intel Xeon)."]}